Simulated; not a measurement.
{"film": "fluorosilicate glass (SiOF) with 7% F", "guest": "Sb", "method": "Plane-wave PAW DFT in our DFT code, at Γ, in fixed periodic cells with one added atom of the guest. Many starts were proposed by a learned potential, and r²SCAN found every structure here, with a cutoff of 330 eV, coarse grids and a held total spin. Energies are single points at those structures, with a free spin and the program's search for lower electronic states, in r²SCAN, r²SCAN+rVV10 and PBEsol at 570 eV, and in HSE06 and DD-PBE0 at 510 eV. (The cutoffs are smooth, and the program's warnings quote their upper ends, 10% higher.) Another method may prefer another site, spin or path than r²SCAN's. DD-PBE0 is PBE0 with 1/ε∞ of exact exchange, here 0.48. A full shell with a wide gap was tested for a magnetic state only in r²SCAN. There is no spin–orbit coupling, and no thermal or zero-point term. A cell's highest filled and lowest empty Kohn–Sham levels are given where they lie at the guest, shifted for its images, which can put them outside the gap.", "cells": "The film is modelled by 5 periodic cells, with no surface, which were chosen from 12 for a low energy and a wide gap. Each was built from chosen groups, with no dangling bond, by Wooten, Winer and Weaire's bond switching on our own rough springs, at a chosen 2.1 g/cm³, so its chemistry is assumed, and a deposited film has more defects. The learned potential PET-MAD-S 1.6 then relaxed each, with or without a brief anneal, and kept whichever of 50 or more local disturbances lowered it, and r²SCAN+rVV10 relaxed it to zero stress. This record uses 3 of them.", "check_against_measurements": "We found no measured energy of solution or charge level to check these against. Ten ions' bonds in silica, two silicate glasses and As₂Se₃ were a mean of 3.7% from those in X-ray absorption, and mostly too long, which missed our mark of 3%. The measured ions have compensating charges nearby, which these lack, and six are in a glass of another composition.", "known_errors": "Cells scatter by a median 0.14 eV, and in 10 trials another seed's first search moved the stablest energy by a mean of 0.15 eV (each about 6% of a typical one), and at worst by 0.65 eV. In cells four times as large, 9 energies at charge +1 moved by a mean of 0.02 eV (about 1%), 16 at +2 by 0.10 eV (2%), and 10 at higher charges by 0.25 eV (5%), and at worst by 0.53 eV. About a tenth of charged sites have a potential that is centred away from the guest, and can be further off. VASP's r²SCAN, at the same structures, differed from 21 energies of solution by a mean of 0.04 eV (1.5%). A search twice as hard found a site over 0.1 eV lower for 16 of 81 charges, and ended that much higher for 3. Real films have rarer and deeper sites, and other defects, than a few small cells do, and their density may differ.", "film_alone": {"atoms_in_a_cell": {"Si": 36, "F": 8, "O": 68}, "density_g_per_cm3": 2.2, "r²SCAN_permittivity_at_Γ_as_a_median_of_three_cells": {"static": 3.58, "optical": 2.07}, "gap_at_Γ_eV": {"r²SCAN": 6.57, "r²SCAN+rVV10": 6.45, "PBEsol": 5.86, "HSE06": 7.68, "DD-PBE0": 10.86}}, "definitions": "An energy of solution is that of moving one atom from its own crystal (rhombohedral Sb, relaxed in each semilocal method on a dense mesh), or from the vacuum, to the lowest site found in a cell. Any electrons go to or from the middle of that method's gap. A real contact sets another Fermi level, and each eV higher adds the charge × 1 eV, so a negative energy needn't mean that the metal dissolves. A charge is the whole cell's, and needn't be the guest's oxidation state. Its images are corrected by Kumagai and Oba's scheme. Charges from −1 to +3 were tried. A learned potential relaxed over 100 starts in a cell, in its voids and its bonds, and at each charge r²SCAN relaxed the lowest few and some others. The guest replaces no atom, so a slow reaction with the film could end lower. A charge has values only if r²SCAN leaves no loose electron, hole or spin in the film in at least half of the cells, though the film's own bonds may take up or give a pair of electrons. A level under 0 or over the gap lies in a band. Two of the film's atoms count as bonded up to 0.33 Å over their covalent radii's sum, unless both are Si, Ge, B or P and they share two or more N, O or C neighbours. A bond is listed as broken or made only if their distance also changes by over 0.5 Å, and a metal's contacts with metals, Si or Ge aren't listed.", "stablest_charge_at_mid-gap": {"r²SCAN": "0", "r²SCAN+rVV10": "0", "PBEsol": "0", "HSE06": "0", "DD-PBE0": "+1"}, "its_mean_energy_of_solution_eV": {"from_its_crystal": {"r²SCAN": 2.67, "r²SCAN+rVV10": 2.55, "PBEsol": 3.25}, "from_the_free_atom": {"r²SCAN": 0.13, "r²SCAN+rVV10": -0.25, "PBEsol": 0.15, "HSE06": 0.41, "DD-PBE0": 0.21}}, "references'_moments_μB": {"the_free_atom": 3.0}, "mean_charge_levels_over_the_valence_edge_eV": {"r²SCAN": {"+3/+2": 0.33, "+2/+1": 1.36, "+1/0": 2.83, "0/−1": 5.48}, "r²SCAN+rVV10": {"+3/+2": 0.32, "+2/+1": 1.36, "+1/0": 2.82, "0/−1": 5.46}, "PBEsol": {"+3/+2": 0.2, "+2/+1": 1.4, "+1/0": 2.77, "0/−1": 4.67}, "HSE06": {"+3/+2": 1.19, "+2/+1": 2.22, "+1/0": 3.75, "0/−1": 6.37}, "DD-PBE0": {"+3/+2": 3.07, "+2/+1": 3.94, "+1/0": 5.61, "0/−1": 8.6}}, "methods_agree_on": {"the_stablest_charge": false, "the_sign_from_its_crystal": true, "the_sign_from_the_free_atom": false}, "by_charge": {"−1": {"mean_from_its_crystal_eV": {"r²SCAN": 4.87, "r²SCAN+rVV10": 4.78, "PBEsol": 4.99}, "mean_from_the_free_atom_eV": {"r²SCAN": 2.33, "r²SCAN+rVV10": 1.99, "PBEsol": 1.89, "HSE06": 2.94, "DD-PBE0": 3.56}, "r²SCAN_lowest_sites": {"cell 1": {"from_its_crystal_eV": 4.84, "charge_correction_in_that_eV": 0.41, "film's_bonds_changed": {"broken": {"Si–F": 1}, "made": {"Si–F": 1}}, "neighbours_Å": "Si 2.55", "guest's_Bader_charge_e": 0.18, "cell's_moment_μB": 2.0, "guest's_Hirshfeld_moment_μB": 1.58, "highest_filled_level": {"over_the_film's_valence_edge_eV": 4.1, "share_on_the_guest": 0.71}, "lowest_empty_level": {"over_the_film's_valence_edge_eV": 5.87, "share_on_the_guest": 0.68}, "atoms_within_3.6_Å_of_the_guest_xyz": "Si -0.10 2.36 -0.97; F -2.23 -0.66 -1.82; F 0.53 -1.43 -2.92; O 3.09 -0.49 -1.22; O -1.52 3.04 -0.56; O 1.10 3.29 -0.32"}, "cell 2": {"from_its_crystal_eV": 5.19, "charge_correction_in_that_eV": 0.45, "film's_bonds_changed": {"broken": {"Si–O": 1}}, "neighbours_Å": "O 2.10, Si 2.48", "guest's_Bader_charge_e": 0.17, "cell's_moment_μB": 0, "highest_filled_level": {"over_the_film's_valence_edge_eV": 5.76, "share_on_the_guest": 0.69}, "lowest_empty_level": {"over_the_film's_valence_edge_eV": 7.48, "share_on_the_guest": 0.43}, "atoms_within_3.6_Å_of_the_guest_xyz": "O -0.11 0.82 -1.93; Si -0.81 -1.80 -1.49; F 1.81 2.45 -0.87; Si -1.37 1.63 -2.43; O 0.29 -2.20 -2.66; O -1.11 -3.24 -0.69; O -2.14 -1.53 -2.44"}, "cell 3": {"from_its_crystal_eV": 4.59, "charge_correction_in_that_eV": 0.45, "film's_bonds_changed": {"broken": {"Si–O": 1}}, "neighbours_Å": "O 2.10, Si 2.45", "guest's_Bader_charge_e": 0.22, "cell's_moment_μB": 0, "highest_filled_level": {"over_the_film's_valence_edge_eV": 5.66, "share_on_the_guest": 0.68}, "atoms_within_3.6_Å_of_the_guest_xyz": "O 2.00 0.61 -0.26; Si -0.04 2.33 0.76; Si 3.19 0.84 0.74; F -2.98 1.15 -1.11; F 0.97 2.58 2.00; O 0.62 3.38 -0.35; O 0.85 -3.20 -1.04; O -1.43 3.01 1.31"}}}, "0": {"mean_from_its_crystal_eV": {"r²SCAN": 2.67, "r²SCAN+rVV10": 2.55, "PBEsol": 3.25}, "mean_from_the_free_atom_eV": {"r²SCAN": 0.13, "r²SCAN+rVV10": -0.25, "PBEsol": 0.15, "HSE06": 0.41, "DD-PBE0": 0.4}, "r²SCAN_lowest_sites": {"cell 1": {"from_its_crystal_eV": 2.66, "film's_bonds_changed": "none", "neighbours_Å": "none (the nearest is F at 3.12)", "guest's_Bader_charge_e": 0.12, "cell's_moment_μB": 3.0, "guest's_Hirshfeld_moment_μB": 2.5, "highest_filled_level": {"over_the_film's_valence_edge_eV": 3.3, "share_on_the_guest": 0.76}, "lowest_empty_level": {"over_the_film's_valence_edge_eV": 5.54, "share_on_the_guest": 0.74}, "atoms_within_3.6_Å_of_the_guest_xyz": "F -0.76 2.60 -1.56; O -3.12 -0.03 1.34; O -1.72 -2.21 1.96; O 2.63 1.16 -1.87; O -1.25 -3.04 -1.04"}, "cell 2": {"from_its_crystal_eV": 2.73, "film's_bonds_changed": "none", "neighbours_Å": "none (the nearest is F at 3.20)", "guest's_Bader_charge_e": 0.12, "cell's_moment_μB": 3.0, "guest's_Hirshfeld_moment_μB": 2.5, "highest_filled_level": {"over_the_film's_valence_edge_eV": 3.34, "share_on_the_guest": 0.76}, "lowest_empty_level": {"over_the_film's_valence_edge_eV": 5.6, "share_on_the_guest": 0.71}, "atoms_within_3.6_Å_of_the_guest_xyz": "F 1.54 -2.29 1.61; O -1.00 -2.47 -2.01; O -0.29 3.26 0.70; O -2.30 -0.26 -2.55; O -2.08 1.94 2.13; O 3.23 1.51 0.36; O 1.63 3.00 -1.13"}, "cell 3": {"from_its_crystal_eV": 2.64, "film's_bonds_changed": "none", "neighbours_Å": "none (the nearest is O at 3.31)", "guest's_Bader_charge_e": 0.11, "cell's_moment_μB": 3.0, "guest's_Hirshfeld_moment_μB": 2.55, "highest_filled_level": {"over_the_film's_valence_edge_eV": 3.2, "share_on_the_guest": 0.79}, "lowest_empty_level": {"over_the_film's_valence_edge_eV": 5.44, "share_on_the_guest": 0.74}, "atoms_within_3.6_Å_of_the_guest_xyz": "O -2.32 -1.65 1.70; O 1.95 2.49 1.03; O 2.00 -2.16 -1.77; F -0.13 -3.01 1.72; O 0.06 -1.31 -3.29; F -1.63 2.42 -2.03"}}}, "+1": {"mean_from_its_crystal_eV": {"r²SCAN": 3.13, "r²SCAN+rVV10": 2.94, "PBEsol": 3.41}, "mean_from_the_free_atom_eV": {"r²SCAN": 0.59, "r²SCAN+rVV10": 0.15, "PBEsol": 0.31, "HSE06": 0.5, "DD-PBE0": 0.21}, "r²SCAN_lowest_sites": {"cell 1": {"from_its_crystal_eV": 3.1, "charge_correction_in_that_eV": 0.43, "film's_bonds_changed": "none", "neighbours_Å": "O 2.24", "guest's_Bader_charge_e": 0.85, "cell's_moment_μB": 2.0, "guest's_Hirshfeld_moment_μB": 1.66, "highest_filled_level": {"over_the_film's_valence_edge_eV": 1.18, "share_on_the_guest": 0.76}, "lowest_empty_level": {"over_the_film's_valence_edge_eV": 3.3, "share_on_the_guest": 0.75}, "atoms_within_3.6_Å_of_the_guest_xyz": "O -0.98 -2.00 -0.21; F -0.05 1.17 -2.94; O -2.48 -0.65 -1.87; O -1.46 -1.25 2.73; Si -2.19 -2.16 -1.40; Si -0.20 -3.36 0.45; O 0.18 -1.37 -3.23; F -0.45 3.45 -0.58; O 2.70 2.04 -1.02; O 0.25 -2.97 1.93"}, "cell 2": {"from_its_crystal_eV": 3.11, "charge_correction_in_that_eV": 0.44, "film's_bonds_changed": "none", "neighbours_Å": "O 2.28", "guest's_Bader_charge_e": 0.87, "cell's_moment_μB": 2.0, "guest's_Hirshfeld_moment_μB": 1.66, "highest_filled_level": {"over_the_film's_valence_edge_eV": 1.24, "share_on_the_guest": 0.75}, "lowest_empty_level": {"over_the_film's_valence_edge_eV": 3.4, "share_on_the_guest": 0.74}, "atoms_within_3.6_Å_of_the_guest_xyz": "O -1.38 1.72 0.58; F 2.01 -2.00 -0.09; F 0.20 -2.14 1.95; O 0.34 3.17 -0.77; Si -1.21 3.08 -0.34; O -2.66 -0.02 2.02; O -3.43 -0.33 -0.45; Si -2.49 1.57 1.86; O 2.79 1.67 1.31; O -1.30 -3.13 -0.97"}, "cell 3": {"from_its_crystal_eV": 3.17, "charge_correction_in_that_eV": 0.44, "film's_bonds_changed": "none", "neighbours_Å": "O 2.43, O 2.63", "guest's_Bader_charge_e": 0.85, "cell's_moment_μB": 2.0, "guest's_Hirshfeld_moment_μB": 1.68, "highest_filled_level": {"over_the_film's_valence_edge_eV": 1.09, "share_on_the_guest": 0.74}, "lowest_empty_level": {"over_the_film's_valence_edge_eV": 3.19, "share_on_the_guest": 0.76}, "atoms_within_3.6_Å_of_the_guest_xyz": "O 0.83 0.07 -2.29; O -1.43 -0.44 2.16; O 2.72 -0.95 -0.96; F -0.15 -2.78 -1.42; F 0.72 -1.68 2.66; O -1.31 1.58 -2.70; Si 2.25 -0.78 -2.49; O -2.73 2.09 -0.58; O -3.46 -0.21 0.50; Si 0.00 0.99 -3.42"}}}, "+2": {"mean_from_its_crystal_eV": {"r²SCAN": 5.05, "r²SCAN+rVV10": 4.81, "PBEsol": 4.94}, "mean_from_the_free_atom_eV": {"r²SCAN": 2.51, "r²SCAN+rVV10": 2.02, "PBEsol": 1.84, "HSE06": 2.12, "DD-PBE0": 1.7}, "r²SCAN_lowest_sites": {"cell 1": {"from_its_crystal_eV": 5.12, "charge_correction_in_that_eV": 1.7, "film's_bonds_changed": "none", "neighbours_Å": "O 2.16, O 2.21, O 2.52", "guest's_Bader_charge_e": 1.51, "cell's_moment_μB": 1.0, "guest's_Hirshfeld_moment_μB": 0.79, "highest_filled_level": {"over_the_film's_valence_edge_eV": -0.56, "share_on_the_guest": 0.71}, "lowest_empty_level": {"over_the_film's_valence_edge_eV": 1.35, "share_on_the_guest": 0.71}, "atoms_within_3.6_Å_of_the_guest_xyz": "O 0.03 -1.96 -0.91; O -0.37 -1.10 1.88; O -1.59 1.03 1.66; O -1.39 -0.62 -2.64; Si -1.59 -0.25 2.70; Si -1.11 -2.14 -2.19; O 1.36 -2.83 1.18; F 1.10 0.98 -3.08; Si 0.90 -3.31 -0.28; Si 0.76 -2.22 2.54"}, "cell 2": {"from_its_crystal_eV": 4.88, "charge_correction_in_that_eV": 1.63, "film's_bonds_changed": "none", "neighbours_Å": "O 2.26, O 2.29, O 2.37", "guest's_Bader_charge_e": 1.52, "cell's_moment_μB": 1.0, "guest's_Hirshfeld_moment_μB": 0.8, "highest_filled_level": {"over_the_film's_valence_edge_eV": -0.28, "share_on_the_guest": 0.71}, "lowest_empty_level": {"over_the_film's_valence_edge_eV": 1.65, "share_on_the_guest": 0.71}, "atoms_within_3.6_Å_of_the_guest_xyz": "O -0.94 -1.78 1.03; O -2.25 -0.26 -0.34; O 2.00 0.05 1.25; O -1.51 1.12 -2.27; F 0.20 -0.05 2.96; F 1.93 -2.07 -1.13; Si -2.57 -1.51 0.68; O 2.93 0.89 -1.04; Si -2.90 0.65 -1.58; Si 1.77 0.16 2.92; Si 3.42 0.35 0.39"}, "cell 3": {"from_its_crystal_eV": 5.14, "charge_correction_in_that_eV": 1.64, "film's_bonds_changed": "none", "neighbours_Å": "O 2.21, O 2.38, O 2.53", "guest's_Bader_charge_e": 1.48, "cell's_moment_μB": 1.0, "guest's_Hirshfeld_moment_μB": 0.82, "highest_filled_level": {"over_the_film's_valence_edge_eV": -0.67, "share_on_the_guest": 0.72}, "lowest_empty_level": {"over_the_film's_valence_edge_eV": 1.22, "share_on_the_guest": 0.74}, "atoms_within_3.6_Å_of_the_guest_xyz": "O 1.57 1.53 -0.27; O 1.78 -0.56 -1.48; O -0.83 1.32 1.99; O -2.34 -0.72 1.54; O -2.16 -2.03 -0.58; Si 2.64 0.86 -1.41; O 1.34 -0.71 2.88; Si -1.87 0.23 2.76; O 0.00 3.34 0.64; Si 1.56 3.08 0.44; Si -1.20 2.93 1.65"}}}, "+3": {"mean_from_its_crystal_eV": {"r²SCAN": 8.01, "r²SCAN+rVV10": 7.7, "PBEsol": 7.66}, "mean_from_the_free_atom_eV": {"r²SCAN": 5.47, "r²SCAN+rVV10": 4.91, "PBEsol": 4.56, "HSE06": 4.77, "DD-PBE0": 4.06}, "r²SCAN_lowest_sites": {"cell 1": {"from_its_crystal_eV": 7.99, "charge_correction_in_that_eV": 3.44, "film's_bonds_changed": {"broken": {"Si–O": 1}, "made": {"Si–O": 1}}, "neighbours_Å": "O 1.88, O 2.17, F 2.38", "guest's_Bader_charge_e": 2.15, "cell's_moment_μB": 0, "lowest_empty_level": {"over_the_film's_valence_edge_eV": 0.56, "share_on_the_guest": 0.58}, "atoms_within_3.6_Å_of_the_guest_xyz": "O 0.34 1.76 0.56; O -2.16 0.20 -0.04; F 0.50 -0.44 2.28; F 1.22 0.70 -2.27; Si -0.70 3.00 1.00; Si -2.89 -0.39 -1.51; O 0.18 -3.29 -0.12; O -1.94 2.18 1.65; O -2.13 0.57 -2.55; O 2.24 -2.23 -1.34; Si -3.07 1.26 1.02; O -2.47 -1.92 -1.70"}, "cell 2": {"from_its_crystal_eV": 8.13, "charge_correction_in_that_eV": 3.73, "film's_bonds_changed": {"broken": {"Si–F": 1}, "made": {"Si–F": 1}}, "neighbours_Å": "F 1.93, O 2.25, O 2.28, O 2.33, O 2.40, O 2.44", "guest's_Bader_charge_e": 2.15, "cell's_moment_μB": 0, "lowest_empty_level": {"over_the_film's_valence_edge_eV": 2.35, "share_on_the_guest": 0.52}, "atoms_within_3.6_Å_of_the_guest_xyz": "F -1.30 -1.15 -0.83; O 0.27 0.62 -2.14; O -1.59 1.41 -0.84; O -1.85 0.34 1.37; O 1.31 -1.46 -1.39; O 0.32 -2.27 0.81; Si -2.76 1.28 0.32; Si 0.99 -0.72 -2.83; Si -1.00 1.70 -2.38; Si 1.25 -2.83 -0.46; O 0.28 2.55 2.34; O -1.07 -1.62 2.89; Si -1.83 -0.21 2.95; Si -0.78 -2.86 1.91"}, "cell 3": {"from_its_crystal_eV": 7.9, "charge_correction_in_that_eV": 3.6, "film's_bonds_changed": {"broken": {"Si–O": 1}, "made": {"Si–F": 1}}, "neighbours_Å": "O 1.88, O 2.15, O 2.17", "guest's_Bader_charge_e": 2.11, "cell's_moment_μB": 0, "lowest_empty_level": {"over_the_film's_valence_edge_eV": 0.73, "share_on_the_guest": 0.6}, "atoms_within_3.6_Å_of_the_guest_xyz": "O 1.09 -0.23 1.51; O 1.14 1.75 -0.51; O 1.45 -0.34 -1.58; Si 2.30 1.13 -1.59; O -2.86 -0.30 1.48; O -0.03 -3.21 0.62; O -0.54 3.26 0.68; Si 1.01 3.24 0.31; O -1.59 1.78 2.50; O -3.04 -1.46 -0.78; Si 2.41 -0.10 2.51; O 1.43 -2.92 -1.40; Si 1.92 -1.79 -2.39"}}}}, "run_times": ["the guest's starting places, by geometry alone, 3 runs: 11 s each on 4 vCPUs (AMD EPYC).", "relaxations with a learned potential, and not DFT, 30 runs (113 atoms): 6 to 27 s each on one shared H100.", "relaxations at each charge, in r²SCAN at the searches' cutoff, in our DFT code, 3 runs (113 atoms): 5,387 to 7,443 s each on 8 vCPUs (AMD EPYC, AMD EPYC 9755).", "single points in r²SCAN, then r²SCAN+rVV10, then PBEsol, with the search for lower states, in our DFT code, 18 runs (112 to 113 atoms): 63 to 1,378 s each on 8 vCPUs (AMD EPYC, Intel Xeon).", "single points in HSE06, then DD-PBE0, with the search for lower states, in our DFT code, 3 runs (112 atoms): 13 to 17 s each on one H200.", "single points in HSE06, then DD-PBE0, with the search for lower states, in our DFT code, 15 runs (113 atoms): 15 to 49 s each on one H100.", "relaxations of the film with the guest taken out, in r²SCAN at the searches' cutoff, in our DFT code, 3 runs (112 atoms): 981 to 1,175 s each on 4 vCPUs (Intel Xeon).", "single points in r²SCAN, with the search for lower states, in our DFT code (112 atoms): 125 s on 8 vCPUs (Intel Xeon).", "the free atom in r²SCAN, in our DFT code (1 atoms): 38 s on 8 vCPUs (AMD EPYC).", "the free atom in r²SCAN+rVV10, in our DFT code (1 atoms): 64 s on 8 vCPUs (AMD EPYC).", "the free atom in PBEsol, in our DFT code (1 atoms): 25 s on 8 vCPUs (AMD EPYC).", "the free atom in HSE06, in our DFT code (1 atoms): 30 s on 8 vCPUs (AMD EPYC).", "the free atom in DD-PBE0, in our DFT code (1 atoms): 46 s on 8 vCPUs (AMD EPYC).", "the guest's own crystal, relaxed in r²SCAN, in our DFT code (2 atoms): 23 s on 8 vCPUs (AMD EPYC).", "the guest's own crystal, relaxed in r²SCAN+rVV10, in our DFT code (2 atoms): 21 s on 8 vCPUs (AMD EPYC).", "the guest's own crystal, relaxed in PBEsol, in our DFT code (2 atoms): 15 s on 8 vCPUs (AMD EPYC)."]}